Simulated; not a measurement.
{"formula": "Ba2CuF6", "space_group": "I4/mmm", "property": "effective masses", "method": {"name": "r²SCAN without spin–orbit coupling or phonons, as the bare bands' conductivity masses, averaged over each edge's carriers at 300 K", "program": "The DFT code and BoltzTraP2 26.3.1", "known_error": "We have no test on magnets or on bands as narrow as its electrons', whose masses depend strongly on the functional, and whose real carriers often hop as small polarons."}, "notes": ["A carrier's mass is the harmonic mean over directions.", "The distance to the next band is the least at one k-point, among the states within 0.1 eV of the edge.", "The masses are averaged over magnetic domains.", "The moments are held in their order, which a real crystal may have lost at 300 K. Another order, even of nearly the same energy, can halve or double a heavy mass.", "Values are capped at 50 mₑ. A heavier mass is only rough, and the interpolation's noise can make it far too light.", "The remaining notes are on the crystal's structure and ground state.", "A measured crystal that otherwise matches it is reported with a distortion to a lower symmetry, which the calculated one lacks.", "A real form can lie above another if it is made at high pressure or temperature. DFT can also misrank two forms, as r²SCAN puts rutile above anatase, and hcp Co above bcc.", "r²SCAN can choose the wrong magnetic order, or give one to a crystal that really has none."], "caution": "Some of these results are doubtful; see the notes after them.", "values": {"electron_mass_mₑ": 5.7, "electron_masses_by_direction_mₑ": {"in the ab plane": 3.8, "along c": "over 50"}, "electron_density_of_states_mass_mₑ": 7.0, "effective_density_of_conduction_states_at_300_K_per_cm3": 4.6e+20, "distance_to_the_next_conduction_band_of_its_spin_eV": 3.79, "hole_mass_mₑ": 1.8, "hole_masses_by_direction_mₑ": {"in the ab plane": 1.2, "along c": "over 50"}, "hole_density_of_states_mass_mₑ": 3.5, "effective_density_of_valence_states_at_300_K_per_cm3": 1.6e+20, "distance_to_the_next_valence_band_of_its_spin_eV": 0.83}, "structure": {"cell": {"a": 4.181, "c": 15.354}, "sites": [["Ba", "4e", 0, 0, 0.352], ["Cu", "2a", 0, 0, 0], ["F", "4c", 0, 0.5, 0], ["F", "4d", 0, 0.5, 0.25], ["F", "4e", 0, 0, 0.1206]], "relaxed_in": "r²SCAN", "starting_structure": "a calculated one from the Materials Project"}, "ground_state": {"method": "r²SCAN", "program": "dft", "energy_above_hull_meV_per_atom": 12, "magnetic_order": "antiferromagnetic"}, "notes_on_the_results": {"notes": ["Electrons: 3.82 mₑ in the ab plane and 1200 along c, with a harmonic mean of 5.71. Their density-of-states mass, with all bands and valleys, is 6.95 mₑ. At the edge's own wavevector, the next band of its spin lies 4.85 eV higher. Among the states within 0.1 eV of the edge, that vertical distance falls to about 3.79 eV.", "Holes: 1.18 mₑ in the ab plane and over 100000 along c, with a harmonic mean of 1.77. Their density-of-states mass, with all bands and valleys, is 3.48 mₑ. At the edge's own wavevector, the next band of its spin lies 0.97 eV lower. Among the states within 0.1 eV of the edge, that vertical distance falls to about 0.83 eV.", "The gap of these bands, 0.71 eV, is well under HSE06's, 3.79, but HSE06 can overstate the gaps of such compounds, so either may be the nearer.", "The magnetic cell is twice as large as the crystal's primitive cell. That folds the bands, so the next band can be the same one, brought from another wavevector.", "The remaining notes are on the crystal's structure and ground state.", "The crystal lies 12 meV per atom above another structure of this formula, a measured one (COD 7221242) in space group Cmce.", "Without a U, the gap in r²SCAN of a compound with moments on an open d shell can be several times too narrow."]}, "run_times": {"this_property": ["r²SCAN single point with band energies, 6 runs (18 atoms, 400 k-points, spin-polarised): from 32 s (bands at 58 k-points) to 76 s (bands at 292 k-points) on 16 vCPUs (AMD EPYC), summing to 4.7 min.", "BoltzTraP2, band interpolation and Boltzmann transport (18 atoms, 4 bands, 517 irreducible k-points): 4 s on 4 vCPUs (AMD EPYC).", "Together these used 75 vCPU-minutes."]}}